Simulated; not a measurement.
{"formula": "SrSnB2S6", "space_group": "R-3", "property": "effective masses", "method": {"name": "r²SCAN without spin–orbit coupling or phonons, as the bare bands' conductivity masses, averaged over each edge's carriers at 300 K", "program": "The DFT code and BoltzTraP2 26.3.1", "known_error": "In our tests against HSE06 with spin–orbit coupling, r²SCAN's mean masses were 8% off for the electrons of 12 semiconductors and 13% off for the holes of nine, which were mostly too light."}, "notes": ["A carrier's mass is the harmonic mean over directions.", "The distance to the next band is the least at one k-point, among the states within 0.1 eV of the edge.", "Spin–orbit coupling on its heavy atoms can change the masses markedly.", "Spin–orbit coupling splits a degenerate valence top, and can make the holes' density-of-states mass lighter.", "Coordinates of k are in the reciprocal axes of the conventional cell.", "The remaining notes are on the crystal's structure and ground state.", "The gap in r²SCAN is typically 20 to 30% too narrow, by our tests."], "structure": {"cell": {"a": 6.119, "c": 20.93}, "sites": [["Sr", "3a", 0, 0, 0], ["Sn", "3b", 0, 0, 0.5], ["B", "6c", 0, 0, 0.2339], ["S", "18f", 0.019, 0.3045, 0.2393]], "relaxed_in": "r²SCAN", "starting_structure": "a calculated one from the Open Quantum Materials Database"}, "values": {"electron_mass_mₑ": 0.9, "electron_masses_by_direction_mₑ": {"in the ab plane": 0.67, "along c": 3.1}, "electron_density_of_states_mass_mₑ": 1.1, "effective_density_of_conduction_states_at_300_K_per_cm3": 3e+19, "conduction_bottom_at": "zone-boundary point k = (0, 0, 1.5)", "distance_to_the_next_conduction_band_eV": 1.56, "hole_mass_mₑ": 1.1, "hole_masses_by_direction_mₑ": {"in the ab plane": 0.89, "along c": 2.6}, "hole_density_of_states_mass_mₑ": 2.1, "effective_density_of_valence_states_at_300_K_per_cm3": 7.7e+19, "valence_top_at": "Γ", "distance_to_the_next_valence_band_eV": 0.0}, "ground_state": {"method": "r²SCAN", "program": "dft", "energy_above_hull_meV_per_atom": 85, "magnetic_order": "none"}, "notes_on_the_results": {"notes": ["Two bands meet at the valence top, to within 5 meV."]}, "run_times": {"this_property": ["r²SCAN single point with band energies (10 atoms, 50 k-points, bands at 43 k-points): 11 s on 4 vCPUs (AMD EPYC).", "r²SCAN single point with band energies, 5 runs (10 atoms, 50 k-points): from 7 s (bands at 137 k-points) to 9 s (bands at 320 k-points) on 16 vCPUs (AMD EPYC), summing to 43 s.", "BoltzTraP2, band interpolation and Boltzmann transport (10 atoms, 5 bands, 690 irreducible k-points): 25 s on 4 vCPUs (AMD EPYC).", "Together these used 14 vCPU-minutes."]}}